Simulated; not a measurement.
{"formula": "Pd4Pt2Sn", "space_group": "C2/m", "property": "electric field gradients and quadrupole couplings", "method": {"name": "r²SCAN", "program": "our DFT code", "known_error": "These runs use's own PAW data, which differ from the ground state's."}, "notes": ["The gradients are for atoms at rest. Vzz is the tensor's principal value of largest size. A coupling is the size of eQVzz/h, for the isotope's tabulated quadrupole moment Q (Stone, IAEA, INDC(NDS)-0833, 2021). A site's number counts its element's sites in the structure's order.", "Spin–orbit coupling is left out, which can move the gradients at and beside Pt and Sn. In our tests it moved some heavy elements' by next to nothing, and Bi's in Bi₂Se₃ by over half.", "We haven't compared a gradient at Pt with measurement, so the known error doesn't cover it."], "caution": "Some of these results are doubtful; see the notes after them.", "structure": {"cell": {"a": 8.695, "b": 4.007, "c": 6.335, "beta": 99.03}, "sites": [["Pd", "4i", 0.2871, 0, 0.8563], ["Pd", "4i", 0.4283, 0, 0.2887], ["Pt", "4i", 0.1429, 0, 0.4299], ["Sn", "2a", 0, 0, 0]], "relaxed_in": "r²SCAN", "starting_structure": "a calculated one from the Alexandria database"}, "values": {"sites": {"Pd1": {"Vzz_1e21_V_per_m2": 3.64, "asymmetry": 0.74, "isotope": "105Pd", "quadrupole_coupling_size_MHz": 58.1, "highest_NQR_line_MHz": 16.0}, "Pd2": {"Vzz_1e21_V_per_m2": -3.13, "asymmetry": 0.08, "isotope": "105Pd", "quadrupole_coupling_size_MHz": 49.9, "highest_NQR_line_MHz": 14.9}, "Pt": {"Vzz_1e21_V_per_m2": 2.98, "asymmetry": 0.5, "Vzz_axis": "at 64° to its shortest bond (to Pt)"}, "Sn": {"Vzz_1e21_V_per_m2": -2.12, "asymmetry": 0.31}}}, "ground_state": {"method": "r²SCAN", "program": "our DFT code", "energy_above_hull_meV_per_atom": 0, "magnetic_order": "none"}, "notes_on_the_results": {"notes": ["By Löwdin's projections in our DFT code, Pt's d orbitals hold 9.03 electrons, and dxy + dx²−y² − (dxz + dyz)/2 − dz² is +0.02, with z along the axis of Vzz. These counts move charge from anions to cations, so they compare only between sites with like neighbours, and to about 0.03 electron. A positive imbalance makes Vzz more positive, but uneven p orbitals, which aren't counted, often outweigh it.", "The gradient at Pd1, Pd2 and Pt is what is left of large parts that cancel. In our repeats of gradients over 0.3 × 10²¹ V/m² that passed our other checks, our DFT code's and VASP's sizes differed by over a quarter at 3 of 36 sites of Pd.", "At Pd1, Pd2 and Sn, a coarser mesh of k-points may change the gradient by up to a quarter, or by 0.04 × 10²¹ V/m² where it is small."]}, "run_times": {"this_property": ["Our DFT code, r²SCAN single point with electric field gradients (7 atoms, 3,520 k-points): 92 s on 16 vCPUs (Intel Xeon).", "Our DFT code, r²SCAN single point with electric field gradients on a coarser k-mesh as a check (7 atoms, 1,728 k-points): 2.5 min on 4 vCPUs (Intel Xeon).", "Our DFT code, r²SCAN single point (7 atoms, 784 k-points): 48 s on 4 vCPUs (AMD EPYC).", "Together these used 38 vCPU-minutes."]}}